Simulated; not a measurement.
{"film": "amorphous In–Ga oxide (In:Ga = 2:1)", "defect": "one H in an oxygen vacancy", "method": "Plane-wave PAW DFT in VASP 6.6.1, with the potentials In_d, Ga_d_GW, Zn, O and H, at 450 eV, in a periodic amorphous cell of about 72 metal atoms, made self-consistent at the one k-point (¼, ¼, ¼). Each run begins with a rough one in PBEsol, which in a charged cell gives a BRMIX warning, as it starts from neutral atoms. Every run is a single point at a structure that r²SCAN relaxed in our DFT code, in a cell that a learned potential had quenched. A defect's structure is a minimum from a search about one site. It needn't be the lowest there, nor its charge the stable one. The cell has one defect for about 100 O, and a uniform background cancels any charge. Its O are matched to the perfect film's by the least movement, which also names any vacant site, and a distance from the defect is from the nearest of that site and its H. r²SCAN and LAK are meta-GGAs, and HSE06 is a screened hybrid. A shift is a core electron's binding energy, as XPS sees it, less its element's mean in the perfect cell. An initial-state shift has no hole, and is that of the depth of r²SCAN's 1s level, for the metals too. A shift with the hole comes from the cost in total energy of taking an electron from one atom's O 1s, In 3d, Ga 2p or Zn 2p shell and out of the cell, while the valence electrons relax, without spin, and the atoms and the other core electrons are held. That cost less the 1s level's depth is set against its mean over eight O, or two atoms of that metal, drawn at random from the perfect cell, and the difference is added to the initial-state shift. A defect's cell is aligned with the perfect one on the levels of the half of the atoms that lie furthest from the defect. The atoms described are any hydroxyl's O, the nearest metal to any H on metal and, where electrons are trapped, the nearby metal or pair of metals whose spheres gain most s electrons in r²SCAN. Beside an H, those must also match the metals that hold the electrons in our DFT code. If that leaves no O or no metal, the most changed one is added, which is that within 4 Å whose 1s level the defect moves most, up or down. In, Ga and Zn count as bonded to O within 2.65, 2.35 and 2.5 Å, and to H within 2.45, 2.2 and 2.25, and H to O within 1.3.", "film's_making": "The film is modelled by 8 cubic, periodic and stoichiometric cells of 180 atoms, with no surface and no hydrogen of their own. A learned potential cooled each from a melt, at 10 K/ps from 1,900 to 700 K, at no pressure. r²SCAN relaxed the cells to zero pressure, though a cube keeps a shear stress of about 1 GPa, and aged them: it put a vacancy (neutral, and +2) or a proton at each O, or a hydride beside each metal atom, relaxed, undid that and relaxed again, and kept any form that was over 0.04 eV lower with no O–O or metal–metal bond. A wider search can still find lower ones. A sputtered or ALD film isn't made so, and its structure may differ.", "known_errors": "An initial-state shift can have the wrong sign beside a defect: in our first 450 or so defects, r²SCAN's hole added 0.4 to 1.0 eV at a hydroxyl, and took 0.3 to 1.0 eV from a metal with trapped electrons, 0.2 ± 0.1 from a hydride's metal and 0.1 ± 0.2 from an O beside a vacancy. Beside a charged defect that was alone, with no free carriers, the shifts would be roughly 0.2 eV higher for each positive charge and lower for each negative one, which can be 100% of them, and that isn't added. The few drawn atoms leave the zero of the shifts with a hole unsure by about 0.04 eV, or 8% of a shift of 0.5 eV. In five defects' cells, a cutoff of 600 eV or four k-points moved r²SCAN's shifts by at most 0.01 eV, or 2% of their mean size. Between gases, such shifts were within about 5% of those of PySCF with all electrons, though each metal had only two or three gases. No larger cell was tried, and no second code has repeated a film.", "lab_check": "Against hydroxyls' measured O 1s shifts in eight crystalline hydroxides and oxyhydroxides, r²SCAN's were 14% (0.16 eV) off on average, mostly too small, which passes our bar of 25%. LAK's and HSE06's were 12% off. In amorphous InGaZnO₄, ZnGa₂O₄ and ZnAl₂O₄, seven separations of O 1s from a metal's line, less the same in that metal's own oxide, were 92% (0.23 eV) off in r²SCAN, which misses that bar, though the sources themselves scatter by 0.1 to 0.3 eV. The shifts of metal–metal bonds in GaSe and InSe had the right sign and were 33% too small, but are too few for a test. No shift at a vacancy or a hydride was checked.", "series": "XPS shifts: single H atoms in oxygen vacancies in amorphous In–Ga oxide (In:Ga = 2:1)", "cell": {"name": "cell 8, site 99", "atoms_with_no_defect": "In48 Ga24 O108", "side_Å": 13.11, "film's_density_g/cm³": 6.44}, "charge": "+1", "hydrogen_is": "H on metal", "metals_about_the_vacant_site_in_the_perfect_film": "In2Ga2", "atoms_within_4_Å_of_the_defect_or_described_below,_by_their_numbers_in_this_cell,_xyz_in_Å": "the vacant site: -0.46 0.09 -0.19; H 179: 0.00 0.00 0.00; Ga 62: 0.81 -0.97 0.92; In 27: -1.44 -1.09 -1.25; O 86: -2.32 0.55 -0.25; In 16: -1.11 1.95 0.61; O 120: -0.08 -0.07 -2.67; O 94: 2.19 1.10 -0.81; O 127: -0.09 2.53 -1.09; O 173: -0.38 -2.28 1.43; O 140: 2.36 -1.53 0.15; Ga 60: 1.03 1.43 -2.23; O 78: 0.90 -0.35 2.71; O 176: 0.75 2.34 1.59; O 111: -0.10 -2.79 -1.42; Ga 48: 2.16 2.49 0.40; O 174: -1.59 1.45 2.72; O 119: -2.71 -2.58 -0.27; Ga 51: 0.38 1.64 3.32; O 122: -3.20 -1.10 -2.44; In 2: -3.88 0.77 -1.70; In 33: 3.43 -0.43 -1.59; In 46: 1.96 -3.29 -1.03", "about_this_form": ["The film doesn't go back once this defect is undone, so its changes include a lasting rearrangement."], "atoms": [{"line": "O 1s of atom 119", "is": "the most changed O within 4 Å", "neighbours_(and_how_many_O_each_metal_has)": "Ga at 1.92 Å (6 O), In at 2.19 Å (5 O), In at 2.22 Å (6 O), In at 2.27 Å (6 O)", "from_the_defect_Å": 3.49, "in_the_perfect_film": "Ga at 1.87 Å (5 O), In at 2.17 Å (6 O), In at 2.28 Å (6 O), In at 2.41 Å (6 O)", "moved_from_there_Å": 0.24, "initial-state_shift_in_r²SCAN_eV": -0.34, "of_which_the_change_from_the_perfect_film_eV": -0.49, "shift_with_the_hole_eV": {"r²SCAN": -0.43, "LAK": -0.45, "HSE06": -0.45}}, {"line": "Ga 2p of atom 62", "is": "the nearest metal to an H on metal", "neighbours": "O at 1.82, 1.84 and 1.90 Å; H at 1.57 Å; nearest metal In at 3.04 Å", "from_the_defect_Å": 1.57, "in_the_perfect_film": "O at 1.82, 1.85, 1.85 and 1.91 Å; nearest metal In at 3.08 Å", "moved_from_there_Å": 0.18, "initial-state_shift_in_r²SCAN_eV": 0.1, "of_which_the_change_from_the_perfect_film_eV": 0.14, "shift_with_the_hole_eV": {"r²SCAN": -0.09, "LAK": -0.1, "HSE06": -0.11}}], "other_atoms_within_4_Å": {"columns": "the atom (and its neighbours), its distance from the defect in Å, its initial-state shift in r²SCAN, and the change in that from the perfect film, in eV", "rows": ["In 27 (5 O and 1 H, was 6 O) 1.86 0.13 0.23", "O 86 (In3, was In3Ga) 1.91 -0.43 -0.37", "In 16 (5 O and 1 H, was 6 O) 2.12 -0.07 0.33", "O 120 (In2Ga2) 2.51 0.70 0.31", "O 94 (InGa2) 2.58 -0.07 -0.23", "O 127 (In2Ga) 2.63 -0.32 -0.21", "O 173 (In2Ga) 2.72 -0.30 -0.10", "O 140 (In3Ga, was In2Ga) 2.82 -0.12 0.07", "Ga 60 (5 O) 2.84 0.06 -0.03", "O 78 (In2Ga2) 2.88 0.72 -0.06", "O 176 (InGa2) 2.93 0.06 -0.01", "O 111 (In3Ga) 3.14 0.10 -0.08", "Ga 48 (4 O) 3.32 0.00 -0.10", "O 174 (In2Ga2) 3.41 0.33 0.11", "Ga 51 (6 O) 3.72 0.12 0.01", "O 122 (In3Ga, was In3) 3.74 -0.57 -0.34", "In 2 (6 O, was 5 O) 3.80 -0.65 -0.48", "In 33 (6 O) 3.80 0.10 -0.15", "In 46 (6 O) 3.96 -0.36 0.06"]}, "initial-state_shifts_in_r²SCAN_of_the_cell's_107_O": {"mean_change_from_the_perfect_film_of_the_12_within_4_Å_eV": -0.12, "greatest_eV": {"here": 0.96, "at_the_same_sites_in_the_perfect_film": 0.8}, "number_over_+0.8_eV": {"here": 3, "at_the_same_sites_in_the_perfect_film": 1}}, "rough_addition_to_the_shifts_beside_the_defect_if_it_were_alone,_with_no_background_or_free_carriers,_as_a_point_charge_in_the_film's_calculated_static_permittivity_eV": 0.17, "mean_seconds_for_one_hole_on_16_vCPUs,_with_the_last_two_starting_from_r²SCAN's_orbitals": {"the start in PBEsol": 301, "r²SCAN": 438, "LAK": 658, "HSE06": 2830}, "run_times": ["r²SCAN ground state, with core levels and field gradients, in VASP, 2 runs (180 atoms): 670 to 762 s each on 16 vCPUs (AMD EPYC, Intel Xeon).", "single points with a core hole in r²SCAN, then LAK, then HSE06, in VASP, 2 runs (180 atoms): 3,908 to 4,551 s each on 16 vCPUs (AMD EPYC).", "LAK ground state, with core levels and field gradients, in VASP (180 atoms): 853 s on 16 vCPUs (AMD EPYC).", "HSE06 ground state, with core levels and field gradients, in VASP (180 atoms): 3,169 s on 16 vCPUs (AMD EPYC)."]}